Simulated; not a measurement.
{"formula": "MnTiO3", "space_group": "R3c", "property": "magnetic ordering temperature, exchange couplings and magnons", "method": {"name": "r²SCAN+U (U = 1.7 eV on Mn and 1.4 eV on Ti) fit to collinear orders' energies, with a classical Monte Carlo", "program": "The DFT code and UppASD 6.0.2", "known_error": "On oxides and fluorides with a U it was mostly too low, and came within a quarter of the measured ordering temperature for 7 of 9 in our first test but only 1 of 11 in a second, where it gave 0.1 to 2 times the measured one, and it was far too high for a ferromagnetic iodide."}, "notes": ["The couplings are from the energies of collinear orders, with the relaxed crystal held. 12 runs were made, in cells of up to 20 atoms. The k-meshes have 48 to 108 points.", "The magnons are from linear spin-wave theory without anisotropy.", "The Curie–Weiss temperature is much rougher than an ordering temperature, and can have the wrong sign where couplings compete.", "A coupling's neighbours are the number of such pairs that an atom of its first site has, on average.", "With the same couplings, quantum spins S would have mean-field and Curie–Weiss temperatures (S + 1)/S times as large as these classical ones.", "With a U the couplings and magnons may still be too strong. Classical spins order too low, which can hide that in the temperature.", "The remaining notes are on the crystal's structure and ground state.", "The measured crystal that matches it was made under high pressure, and may be only metastable at normal pressure.", "A real form can lie above another if it is made at high pressure or temperature. DFT can also misrank two forms, as r²SCAN puts rutile above anatase, and hcp Co above bcc.", "In our tests on oxides of divalent Mn or Ni, the gap in r²SCAN with a U was mostly too narrow, by up to 1.8 eV.", "r²SCAN+U can choose the wrong magnetic order, or give one to a crystal that really has none."], "caution": "Some of these results are doubtful; see the notes after them.", "structure": {"cell": {"a": 5.203, "c": 13.777}, "sites": [["Mn", "6a", 0, 0, 0], ["Ti", "6a", 0, 0, 0.2219], ["O", "18b", 0.0568, 0.342, 0.2851]], "relaxed_in": "r²SCAN+U (U = 1.7 eV on Mn and 1.4 eV on Ti)", "starting_structure": "a measured one from the Crystallography Open Database"}, "values": {"neel_temperature_K": 26, "mean_field_temperature_K": 51, "curie_weiss_temperature_K": -123, "model_keeps_the_order": true, "magnon_bandwidth_meV": 5.4, "fastest_magnon_speed_km_per_s": 1.7, "slowest_magnon_speed_km_per_s": 0.82, "mean_spins_with_what_they_induce_μB": {"Mn": 5.0}, "chief_couplings": [{"pair": "Mn–Mn", "distance_Å": 3.78, "neighbours": 6, "spins": "opposed", "J_meV": -3.62}, {"pair": "Mn–Mn", "distance_Å": 5.2, "neighbours": 6, "spins": "parallel", "J_meV": -0.67}, {"pair": "Mn–Mn", "distance_Å": 5.49, "neighbours": 6, "spins": "parallel", "J_meV": -0.86}, {"pair": "Mn–Mn", "distance_Å": 6.43, "neighbours": 6, "spins": "opposed", "J_meV": -0.14}, {"pair": "Mn–Mn", "distance_Å": 7.56, "neighbours": 6, "spins": "parallel", "J_meV": -0.01}]}, "measured": ["The measured magnetic order is antiferromagnetic (quoted by Deng et al., Journal of Materials Research, 2012).", "A real order can be non-collinear, or repeat over a longer distance than any of the few arrangements that are calculated.", "Measured: Curie-Weiss temperature -175 K (II, high-pressure modification, magnetic susceptibility).", "Measured: Néel temperature 24 K (II).", "Measured on MnTiO3 (R-3): highest magnon energy 10.7 meV (at 2 K, by inelastic neutron scattering)."], "ground_state": {"method": "r²SCAN+U", "program": "dft", "energy_above_hull_meV_per_atom": 37, "magnetic_order": "antiferromagnetic"}, "notes_on_the_results": {"notes": ["They are fitted to E = −Σ J e·e over pairs of unit vectors, so a positive J favours parallel spins. There are 5 couplings, out to 7.6 Å, which take in those of longer bonds. The fit has no separate term for one bond within that reach. The fit misses the energies by 0.01 meV per spin, where those energies span 23 meV per spin.", "All of one atom's couplings add up to: Mn +13.3 meV. In such a sum each counts as positive where it favours this order. In the model, parallel spins lie 23 meV per spin above this order, with the structure held.", "In the model this order is stable against every small turn, so no spiral, canting or other order lies lower.", "Couplings that oppose this order cancel 41% of those that favour it. The Monte Carlo's figure is sensitive to errors in that share.", "The remaining notes are on the crystal's structure and ground state.", "The crystal lies 37 meV per atom above another structure of this formula, a measured one (COD 9007384) in space group R-3."]}, "run_times": {"this_property": ["r²SCAN+U single point, 8 runs (spin-polarised): from 9 s (10 atoms, 108 k-points) to 24 s (20 atoms, 48 k-points) on 4 vCPUs (AMD EPYC), summing to 2.3 min.", "r²SCAN+U single point, 4 runs (20 atoms, spin-polarised): from 11 s to 18 s (both of those: 64 k-points) on 16 vCPUs (AMD EPYC), summing to 56 s.", "UppASD, classical Heisenberg Monte Carlo temperature scan with the model's ground state and spin waves (2 spins and 30 couplings per cell, supercells of some thousands of spins): 31 s on 16 vCPUs (AMD EPYC).", "Together these used 32 vCPU-minutes."]}}